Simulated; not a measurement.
{"formula": "Mg6In5Sn", "space_group": "Immm", "property": "plasma frequency and Fermi velocity", "method": {"name": "r²SCAN", "program": "The DFT code and BoltzTraP2 26.3.1", "known_error": "In our tests on 28 metals, its plasma frequencies missed the measured ones by 13% in the median and were mostly too high, most of all in the magnets Fe and FeSn, at 1.7 and 2.6 times the measured."}, "notes": ["BoltzTraP2 interpolated the bands from 2349 irreducible k-points. The sums over the Fermi surface are at 300 K, without spin–orbit coupling. The plasma frequency is Drude's, unscreened. All electrons are taken to have one mean free path λ, which isn't calculated. Correlations that make electrons heavier are left out."], "structure": {"cell": {"a": 4.574, "b": 8.734, "c": 13.709}, "sites": [["Mg", "4g", 0, 0.2511, 0], ["Mg", "8l", 0, 0.2492, 0.3336], ["In", "2b", 0, 0.5, 0.5], ["In", "4i", 0, 0, 0.165], ["In", "4j", 0.5, 0, 0.3296], ["Sn", "2c", 0.5, 0.5, 0]], "relaxed_in": "r²SCAN", "starting_structure": "a calculated one from the Alexandria database"}, "values": {"plasma_frequency_eV": 8.2, "rms_fermi_velocity_1e5_m_per_s": 12.7, "resistivity_times_mean_free_path_1e-16_ohm_m2": 9.77, "lowest_plasma_frequency_eV": 7.5, "highest_plasma_frequency_eV": 8.56, "resistivity_times_mean_free_path_along_best_axis_1e-16_ohm_m2": 9.1, "resistivity_times_mean_free_path_along_worst_axis_1e-16_ohm_m2": 11.3}, "ground_state": {"method": "r²SCAN", "program": "dft", "energy_above_hull_meV_per_atom": 31, "magnetic_order": "none"}, "notes_on_the_results": {"notes": ["The plasma frequency is 8.56 eV along c, 8.51 along a and 7.50 along b, with a root mean square of 8.20. On their own k-mesh, these sums have 0.36 states per eV and atom at the Fermi level.", "The resistivity times λ is 9.10 × 10⁻¹⁶ Ω m² along c, 9.18 along a and 11.3 along b, with a harmonic mean of 9.77."]}, "run_times": {"this_property": ["r²SCAN single point with band energies, 10 runs (12 atoms, 189 k-points): from 10 s (bands at 58 k-points) to 57 s (bands at 1,175 k-points) on 16 vCPUs (AMD EPYC), summing to 5.1 min.", "BoltzTraP2, band interpolation and Boltzmann transport, 5 runs (12 atoms, 8 bands): from 12 s (58 irreducible k-points) to 43 s (2,349 irreducible k-points) on 4 vCPUs (AMD EPYC), summing to 1.7 min.", "Together these used 88 vCPU-minutes."]}}